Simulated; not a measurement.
{"series": "Responses to fields and strains: ZrO2 with n Gd on cation sites and n Nb on cation sites, in a cell of 32 formula units, stress-free", "what_changes": "the number n", "about": "These values are gathered from the members' own records, and the series may have further members that aren't given here. A pair of members is compared in the methods that have both. The methods disagree on it if two put it in opposite orders, each by more than any stated margin, and it's otherwise too close to tell if one is within that margin. Signs are counted likewise. A percentage is null where the mean size is within the margin. Agreement between methods doesn't show that they're right.", "quantities": [{"quantity": "the polar phase's mean static permittivity", "methods_and_checks": ["DFT, for one domain at 0 K, from structures that the learned potential PET-MAD proposed. Each functional has its own relaxations. Against measurements, the static permittivity of stress-free cells in r²SCAN+rVV10 had errors of −31 to +145% (8 values) in HfO2 and its alloys and −11 to +27% (6 values) in ZrO2 and its alloys."], "members": [{"member": "n = 0 (Zr32O64)", "r²SCAN+rVV10": 25.0, "r²SCAN": 25.8, "PBEsol": 26.4, "LDA": 24.5, "HSE06": 24.8}, {"member": "n = 1 (Zr30GdNbO64)", "r²SCAN+rVV10": 25.7, "r²SCAN": 26.6, "PBEsol": 27.0, "LDA": 25.0, "HSE06": 25.5}, {"member": "n = 2 (Zr28Gd2Nb2O64)", "r²SCAN+rVV10": 26.3, "r²SCAN": 27.4, "PBEsol": 27.7, "LDA": 25.6, "HSE06": 26.4}, {"member": "n = 4 (Zr24Gd4Nb4O64)", "note": "In HSE06 the polar cell lies 38% of the way from the pure phase to the tetragonal phase, so its piezoelectric constants can be far from an undistorted one's.", "r²SCAN+rVV10": 28.6, "r²SCAN": 31.2, "PBEsol": 29.7, "LDA": 27.2, "HSE06": 35.8}], "agreement": {"margin": 0.3, "all methods": {"on_each_member's_sign": {"agree": 4, "disagree": 0}, "on_each_pair's_order": {"agree": 6, "disagree": 0}}, "r²SCAN against r²SCAN+rVV10": {"on_each_member's_sign": {"agree": 4, "disagree": 0}, "on_each_pair's_order": {"agree": 6, "disagree": 0}, "mean_difference": 1.35, "mean_absolute_difference_as_percent_of_the_mean_size": 5.1, "mean_absolute_difference_in_changes_between_members_as_percent_of_their_mean_size": 49.1}, "PBEsol against r²SCAN+rVV10": {"on_each_member's_sign": {"agree": 4, "disagree": 0}, "on_each_pair's_order": {"agree": 6, "disagree": 0}, "mean_difference": 1.3, "mean_absolute_difference_as_percent_of_the_mean_size": 4.9, "mean_absolute_difference_in_changes_between_members_as_percent_of_their_mean_size": 8.8}, "LDA against r²SCAN+rVV10": {"on_each_member's_sign": {"agree": 4, "disagree": 0}, "on_each_pair's_order": {"agree": 6, "disagree": 0}, "mean_difference": -0.825, "mean_absolute_difference_as_percent_of_the_mean_size": 3.1, "mean_absolute_difference_in_changes_between_members_as_percent_of_their_mean_size": 23.7}, "HSE06 against r²SCAN+rVV10": {"on_each_member's_sign": {"agree": 4, "disagree": 0}, "on_each_pair's_order": {"agree": 6, "disagree": 0}, "mean_difference": 1.72, "mean_absolute_difference_as_percent_of_the_mean_size": 7.3, "mean_absolute_difference_in_changes_between_members_as_percent_of_their_mean_size": 197.4}}}, {"quantity": "the polar phase's e33, in C/m²", "methods_and_checks": ["DFT, for one domain at 0 K, from structures that the learned potential PET-MAD proposed. Each functional has its own relaxations. Signs are for an axis along the polarisation, as counted from the fluorite structure. This quantity wasn't checked against measurements in HfO2 or ZrO2."], "members": [{"member": "n = 0 (Zr32O64)", "r²SCAN+rVV10": -1.66, "r²SCAN": -1.48, "PBEsol": -1.56, "LDA": -1.78, "HSE06": -1.41}, {"member": "n = 1 (Zr30GdNbO64)", "r²SCAN+rVV10": -1.74, "r²SCAN": -1.58, "PBEsol": -1.62, "LDA": -1.83, "HSE06": -1.5}, {"member": "n = 2 (Zr28Gd2Nb2O64)", "r²SCAN+rVV10": -1.82, "r²SCAN": -1.66, "PBEsol": -1.68, "LDA": -1.88, "HSE06": -1.56}, {"member": "n = 4 (Zr24Gd4Nb4O64)", "note": "In HSE06 the polar cell lies 38% of the way from the pure phase to the tetragonal phase, so its piezoelectric constants can be far from an undistorted one's.", "r²SCAN+rVV10": -2.44, "r²SCAN": -2.72, "PBEsol": -2.11, "LDA": -2.25, "HSE06": -2.04}], "agreement": {"margin": 0.015, "all methods": {"on_each_member's_sign": {"agree": 4, "disagree": 0}, "on_each_pair's_order": {"agree": 6, "disagree": 0}}, "r²SCAN against r²SCAN+rVV10": {"on_each_member's_sign": {"agree": 4, "disagree": 0}, "on_each_pair's_order": {"agree": 6, "disagree": 0}, "mean_difference": 0.055, "mean_absolute_difference_as_percent_of_the_mean_size": 10.2, "mean_absolute_difference_in_changes_between_members_as_percent_of_their_mean_size": 57.0}, "PBEsol against r²SCAN+rVV10": {"on_each_member's_sign": {"agree": 4, "disagree": 0}, "on_each_pair's_order": {"agree": 6, "disagree": 0}, "mean_difference": 0.172, "mean_absolute_difference_as_percent_of_the_mean_size": 9.0, "mean_absolute_difference_in_changes_between_members_as_percent_of_their_mean_size": 29.3}, "LDA against r²SCAN+rVV10": {"on_each_member's_sign": {"agree": 4, "disagree": 0}, "on_each_pair's_order": {"agree": 6, "disagree": 0}, "mean_difference": -0.02, "mean_absolute_difference_as_percent_of_the_mean_size": 6.0, "mean_absolute_difference_in_changes_between_members_as_percent_of_their_mean_size": 39.7}, "HSE06 against r²SCAN+rVV10": {"on_each_member's_sign": {"agree": 4, "disagree": 0}, "on_each_pair's_order": {"agree": 6, "disagree": 0}, "mean_difference": 0.287, "mean_absolute_difference_as_percent_of_the_mean_size": 15.0, "mean_absolute_difference_in_changes_between_members_as_percent_of_their_mean_size": 20.2}}}, {"quantity": "the polar phase's d33 with its plane clamped, in pm/V", "methods_and_checks": ["DFT, for one domain at 0 K, from structures that the learned potential PET-MAD proposed. Each functional has its own relaxations. Signs are for an axis along the polarisation, as counted from the fluorite structure. This quantity wasn't checked against measurements in HfO2 or ZrO2."], "members": [{"member": "n = 0 (Zr32O64)", "r²SCAN+rVV10": -4.43, "r²SCAN": -3.9, "PBEsol": -4.29, "LDA": -4.76, "HSE06": -3.56}, {"member": "n = 1 (Zr30GdNbO64)", "r²SCAN+rVV10": -4.78, "r²SCAN": -4.25, "PBEsol": -4.56, "LDA": -5.04, "HSE06": -3.88}, {"member": "n = 2 (Zr28Gd2Nb2O64)", "r²SCAN+rVV10": -5.12, "r²SCAN": -4.58, "PBEsol": -4.82, "LDA": -5.28, "HSE06": -4.13}, {"member": "n = 4 (Zr24Gd4Nb4O64)", "note": "In HSE06 the polar cell lies 38% of the way from the pure phase to the tetragonal phase, so its piezoelectric constants can be far from an undistorted one's. The polar phase's softest strain has a modulus of 73 GPa in r²SCAN+rVV10, 56 GPa in r²SCAN, 70 GPa in PBEsol, 80 GPa in LDA and 23 GPa in HSE06, so the constants d that involve it are uncertain.", "r²SCAN+rVV10": -7.33, "r²SCAN": -8.37, "PBEsol": -6.43, "LDA": -6.68, "HSE06": -7.08}], "agreement": {"margin": 0.05, "all methods": {"on_each_member's_sign": {"agree": 4, "disagree": 0}, "on_each_pair's_order": {"agree": 6, "disagree": 0}}, "r²SCAN against r²SCAN+rVV10": {"on_each_member's_sign": {"agree": 4, "disagree": 0}, "on_each_pair's_order": {"agree": 6, "disagree": 0}, "mean_difference": 0.14, "mean_absolute_difference_as_percent_of_the_mean_size": 12.2, "mean_absolute_difference_in_changes_between_members_as_percent_of_their_mean_size": 52.4}, "PBEsol against r²SCAN+rVV10": {"on_each_member's_sign": {"agree": 4, "disagree": 0}, "on_each_pair's_order": {"agree": 6, "disagree": 0}, "mean_difference": 0.39, "mean_absolute_difference_as_percent_of_the_mean_size": 7.2, "mean_absolute_difference_in_changes_between_members_as_percent_of_their_mean_size": 26.1}, "LDA against r²SCAN+rVV10": {"on_each_member's_sign": {"agree": 4, "disagree": 0}, "on_each_pair's_order": {"agree": 6, "disagree": 0}, "mean_difference": -0.025, "mean_absolute_difference_as_percent_of_the_mean_size": 6.5, "mean_absolute_difference_in_changes_between_members_as_percent_of_their_mean_size": 33.6}, "HSE06 against r²SCAN+rVV10": {"on_each_member's_sign": {"agree": 4, "disagree": 0}, "on_each_pair's_order": {"agree": 6, "disagree": 0}, "mean_difference": 0.753, "mean_absolute_difference_as_percent_of_the_mean_size": 13.9, "mean_absolute_difference_in_changes_between_members_as_percent_of_their_mean_size": 24.9}}}, {"quantity": "the tetragonal phase's mean static permittivity", "methods_and_checks": ["DFT, for one domain at 0 K, from structures that the learned potential PET-MAD proposed. Each functional has its own relaxations. Against measurements, the static permittivity of stress-free cells in r²SCAN+rVV10 had errors of −31 to +145% (8 values) in HfO2 and its alloys and −11 to +27% (6 values) in ZrO2 and its alloys."], "members": [{"member": "n = 0 (Zr32O64)", "r²SCAN+rVV10": 48.7, "r²SCAN": 56.8, "PBEsol": 51.5, "LDA": 40.2, "HSE06": 52.3}, {"member": "n = 1 (Zr30GdNbO64)", "r²SCAN+rVV10": 48.4, "r²SCAN": 56.0, "PBEsol": 51.6, "LDA": 39.9, "HSE06": 52.6}, {"member": "n = 2 (Zr28Gd2Nb2O64)", "r²SCAN+rVV10": 43.9, "r²SCAN": 48.5, "PBEsol": 46.9, "LDA": 38.4, "HSE06": 46.4}, {"member": "n = 4 (Zr24Gd4Nb4O64)", "r²SCAN+rVV10": 35.8, "r²SCAN": 37.6, "PBEsol": 38.4, "LDA": 35.5, "HSE06": 36.6}], "agreement": {"margin": 0.4, "all methods": {"on_each_member's_sign": {"agree": 4, "disagree": 0}, "on_each_pair's_order": {"agree": 5, "disagree": 0, "too_close_to_tell": 1}}, "r²SCAN against r²SCAN+rVV10": {"on_each_member's_sign": {"agree": 4, "disagree": 0}, "on_each_pair's_order": {"agree": 5, "disagree": 0, "too_close_to_tell": 1}, "mean_difference": 5.53, "mean_absolute_difference_as_percent_of_the_mean_size": 12.5, "mean_absolute_difference_in_changes_between_members_as_percent_of_their_mean_size": 50.7}, "PBEsol against r²SCAN+rVV10": {"on_each_member's_sign": {"agree": 4, "disagree": 0}, "on_each_pair's_order": {"agree": 5, "disagree": 0, "too_close_to_tell": 1}, "mean_difference": 2.9, "mean_absolute_difference_as_percent_of_the_mean_size": 6.6, "mean_absolute_difference_in_changes_between_members_as_percent_of_their_mean_size": 4.6}, "LDA against r²SCAN+rVV10": {"on_each_member's_sign": {"agree": 4, "disagree": 0}, "on_each_pair's_order": {"agree": 5, "disagree": 0, "too_close_to_tell": 1}, "mean_difference": -5.7, "mean_absolute_difference_as_percent_of_the_mean_size": 12.9, "mean_absolute_difference_in_changes_between_members_as_percent_of_their_mean_size": 63.9}, "HSE06 against r²SCAN+rVV10": {"on_each_member's_sign": {"agree": 4, "disagree": 0}, "on_each_pair's_order": {"agree": 5, "disagree": 0, "too_close_to_tell": 1}, "mean_difference": 2.78, "mean_absolute_difference_as_percent_of_the_mean_size": 6.3, "mean_absolute_difference_in_changes_between_members_as_percent_of_their_mean_size": 26.2}}}, {"quantity": "the monoclinic phase's mean static permittivity", "methods_and_checks": ["DFT, for one domain at 0 K, from structures that the learned potential PET-MAD proposed. Each functional has its own relaxations. Against measurements, the static permittivity of stress-free cells in r²SCAN+rVV10 had errors of −31 to +145% (8 values) in HfO2 and its alloys and −11 to +27% (6 values) in ZrO2 and its alloys."], "members": [{"member": "n = 0 (Zr32O64)", "r²SCAN+rVV10": 19.8, "r²SCAN": 20.1, "PBEsol": 20.6, "LDA": 19.5, "HSE06": 19.2}, {"member": "n = 1 (Zr30GdNbO64)", "r²SCAN+rVV10": 20.3, "r²SCAN": 20.6, "PBEsol": 21.1, "LDA": 19.9, "HSE06": 19.8}, {"member": "n = 2 (Zr28Gd2Nb2O64)", "r²SCAN+rVV10": 20.9, "r²SCAN": 21.2, "PBEsol": 21.7, "LDA": 20.4, "HSE06": 20.4}, {"member": "n = 4 (Zr24Gd4Nb4O64)", "r²SCAN+rVV10": 21.8, "r²SCAN": 22.1, "PBEsol": 22.5, "LDA": 21.2, "HSE06": 21.2}], "agreement": {"margin": 0.2, "all methods": {"on_each_member's_sign": {"agree": 4, "disagree": 0}, "on_each_pair's_order": {"agree": 6, "disagree": 0}}, "r²SCAN against r²SCAN+rVV10": {"on_each_member's_sign": {"agree": 4, "disagree": 0}, "on_each_pair's_order": {"agree": 6, "disagree": 0}, "mean_difference": 0.3, "mean_absolute_difference_as_percent_of_the_mean_size": 1.4, "mean_absolute_difference_in_changes_between_members_as_percent_of_their_mean_size": 0.0}, "PBEsol against r²SCAN+rVV10": {"on_each_member's_sign": {"agree": 4, "disagree": 0}, "on_each_pair's_order": {"agree": 6, "disagree": 0}, "mean_difference": 0.775, "mean_absolute_difference_as_percent_of_the_mean_size": 3.7, "mean_absolute_difference_in_changes_between_members_as_percent_of_their_mean_size": 4.5}, "LDA against r²SCAN+rVV10": {"on_each_member's_sign": {"agree": 4, "disagree": 0}, "on_each_pair's_order": {"agree": 6, "disagree": 0}, "mean_difference": -0.45, "mean_absolute_difference_as_percent_of_the_mean_size": 2.2, "mean_absolute_difference_in_changes_between_members_as_percent_of_their_mean_size": 15.2}, "HSE06 against r²SCAN+rVV10": {"on_each_member's_sign": {"agree": 4, "disagree": 0}, "on_each_pair's_order": {"agree": 6, "disagree": 0}, "mean_difference": -0.55, "mean_absolute_difference_as_percent_of_the_mean_size": 2.7, "mean_absolute_difference_in_changes_between_members_as_percent_of_their_mean_size": 6.1}}}]}